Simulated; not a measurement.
{"formula": "Li4Tm3ScSe8", "space_group": "R-3m", "property": "refractive index and optical absorption", "method": {"name": "r²SCAN by independent particles, moved to HSE06's gap, without excitons, local fields, phonons or spin–orbit coupling", "program": "our DFT code", "known_error": "We have no test with 4f electrons held in the core, and in our tests on 54 other crystals with direct gaps over 1.2 eV, it missed the refractive index measured below the gap by 3% on average."}, "notes": ["The 4f electrons of Tm are held in the core, so every transition from or to them is missing, and the real crystal can absorb light below these onsets.", "The onsets share the error of HSE06's gap. In our tests on six semiconductors with 4f electrons in the core, HSE06's gap was narrower than the measured one, mostly an edge of absorption, by 0.35 eV on average and by up to 0.6.", "The remaining notes are on the crystal's structure and ground state.", "Tm is calculated as trivalent, with its 4f electrons held in the core, so their moment and levels are left out. Its PAW file is pslibrary's, regenerated with an added f projector that was set by agreement with VASP.", "Tm's empty 4f level may really lie below the conduction band, and narrow the gap.", "The gap in r²SCAN is typically 20 to 30% too narrow, by our tests."], "structure": {"cell": {"a": 7.934, "c": 19.357}, "sites": [["Li", "3a", 0, 0, 0], ["Li", "9e", 0.5, 0, 0], ["Tm", "9d", 0.5, 0, 0.5], ["Sc", "3b", 0, 0, 0.5], ["Se", "6c", 0, 0, 0.25], ["Se", "18h", 0.1629, 0.8371, 0.5819]], "relaxed_in": "r²SCAN", "starting_structure": "a calculated one from the Alexandria database"}, "values": {"refractive_index_at_long_wavelengths": 2.5, "electronic_permittivity": 6.24, "refractive_index_at_589_nm": 2.68, "refractive_index_at_589_nm_by_polarisation": {"across c": 2.74, "along c": 2.56}, "birefringence_at_long_wavelengths": 0.125, "birefringence_at_589_nm": 0.183, "abbe_number": null, "onset_of_direct_absorption_at_1_per_μm_eV": 2.89, "onset_above_band_gap_eV": 0.57, "onset_of_direct_absorption_at_10_per_μm_eV": 3.52, "direct_absorption_at_589_nm_per_μm": 0, "efficiency_of_an_ideal_solar_cell_0.5_μm_thick_by_direct_absorption_percent": 6.6}, "ground_state": {"method": "r²SCAN", "program": "our DFT code", "energy_above_hull_meV_per_atom": 4, "magnetic_order_without_4f_moments": "none"}, "notes_on_the_results": {"notes": ["Every transition is moved up by 0.46 eV, which makes the least direct gap 2.34 eV, as in HSE06. That is also its band gap, to within 0.02 eV. The calculated cell is nearly 4 copies of a smaller one, whose bands it folds together, so the least direct gap here may be an indirect gap of that smaller cell.", "The transition across r²SCAN's least direct gap, at Γ in this cell's folded zone, is weak: its Kane energy 2|p|²/m is 0.02 eV, as a mean over polarisations (0.02 across c and 0.03 along c). That is summed over the 3 transitions within about 0.03 eV of the lowest. The first transition at that point whose mean Kane energy is 1 eV or more lies 1.21 eV higher.", "Direct absorption that is under 1 per μm, but can still matter in a thick piece, begins at the least direct gap of 2.34 eV.", "Some polarisation reaches 1 per μm at 2.83 eV, and at 3.28 eV all of them do, a spread of 0.45 eV. By axis, it is first reached at 2.83 eV across c and 3.28 eV along c.", "Up to 9 eV, the mean ε₂, smoothed by 0.1 eV, has peaks of 9.7 at 3.8 eV and 9.5 at 7.3 eV.", "The mean index rises by 0.1786 from 656 to 486 nm, for an Abbe number of 9.4, which doesn't count, since the crystal absorbs at or near those wavelengths.", "Sunlight (AM1.5G) offers 8.6 mA/cm² above the band gap of 2.32 eV, of which a film 500 nm thick on a mirror, with no reflection at its front, absorbs 3.6. With only the radiative loss of a perfect absorber with that gap, a film's efficiency would be 6.6%."]}, "run_times": {"this_property": ["Our DFT code, HSE06 single point with band energies (16 atoms, 3×3×3 k-mesh, bands at 4 k-points): 2.0 min on 16 vCPUs (Intel Xeon).", "Our DFT code, r²SCAN single point with independent-particle optics (16 atoms, 4×4×4 k-mesh, 179 bands, k·p interpolation between the k-points): 51 s on 4 vCPUs (AMD EPYC).", "Our DFT code, r²SCAN single point with independent-particle optics (16 atoms, 4×4×4 k-mesh, 1 k-point for the optics, 47 empty bands): 15 s on 4 vCPUs (AMD EPYC).", "Together these used 37 vCPU-minutes."]}}